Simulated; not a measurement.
{"formula": "BaCaFeSe3", "space_group": "Cmcm", "property": "band gap", "method": {"name": "HSE06, without phonons or spin–orbit coupling", "program": "dft", "known_error": "In our tests on 44 magnetic insulators of 3d metals, HSE06 missed the measured gap, mostly an edge of absorption, by 0.7 eV on average, and was usually too wide."}, "notes": ["HSE06 can open a false gap in a magnetic chalcogenide, pnictide or intermetallic compound of V, Cr, Fe, Co or Ni that is really a metal, or make a real gap far too wide: in one of our tests three times the measured one.", "Coordinates of k are in the reciprocal axes of the conventional cell.", "The remaining notes are on the crystal's structure and ground state.", "r²SCAN's large moments can open a gap in a chalcogenide or pnictide of Fe, Co or Ni that is really a metal, as FeSe is, though a real gap may also be over twice as wide.", "r²SCAN+rVV10 can choose the wrong magnetic order, or give one to a crystal that really has none."], "values": {"band_gap_eV": 2.43, "gap_type": "indirect", "valence_top_at": "zone-boundary point k = (0, 1, 0.5)", "conduction_bottom_at": "zone-boundary point k = (0, 1, 0)", "least_direct_gap_eV": 2.5, "least_direct_gap_at": "zone-boundary point k = (0, 1, 0)"}, "structure": {"cell": {"a": 4.272, "b": 13.81, "c": 10.954}, "sites": [["Ba", "4c", 0, 0.2597, 0.25], ["Ca", "4a", 0, 0, 0], ["Fe", "4c", 0, 0.5378, 0.25], ["Se", "4c", 0, 0.9368, 0.25], ["Se", "8f", 0, 0.3622, 0.5688]], "relaxed_in": "r²SCAN+rVV10", "starting_structure": "a calculated one from the Open Quantum Materials Database"}, "ground_state": {"method": "r²SCAN+rVV10", "program": "dft", "energy_above_hull_meV_per_atom": 54, "band_gap_eV": 0.78, "magnetic_order": "antiferromagnetic"}, "notes_on_the_results": {"notes": ["At their nearest, the two edges' k-points lie 0.29 Å⁻¹ apart."]}, "run_times": {"this_property": ["HSE06 single point with band energies (12 atoms, 24 k-points, bands at 4 k-points, spin-polarised): 90 s on 16 vCPUs (AMD EPYC)."]}}